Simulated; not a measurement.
{"formula": "Rb4IO6", "space_group": "R-3c", "property": "orbital make-up of the electronic states", "method": {"name": "r²SCAN, with Löwdin's projections of the states", "program": "our DFT code", "known_error": "In our tests on 61 crystals, our DFT code and VASP agreed within 0.05 eV on a centre and 1 point on a share nine times in ten, but another choice of orbitals often changes a share by 10 to 60% of itself, and typically moves a centre by 0.1 eV, or by 0.3 for an early metal's d and 0.7 for a metal's p."}, "notes": ["Our DFT code projects the states on free atoms' orbitals, made orthogonal by Löwdin's method, and our own script averages over energy, so counts and shares are approximate.", "A shell's centre is the mean energy of the middle 80% of its filled states, over all its element's atoms, and its marks are the means around their 10% and 90% points. Its count includes its share of the bonds, so a formally empty shell has one too.", "What a shell has below the lowest energy that is counted, as in the 2s bands of N, O and F, is left out, so its count can be short.", "Energies are from the Fermi level, and states are counted down to −12 eV, or −17 for Rb 4p. A shell may have gaps between its marks, so its centre is a mean and needn't be a level. Weight in a distant band can pull a mark far out, and the centre too.", "Densities of states are of both spins, and are converged to about 5%, except beside narrow peaks and in dips. Those at the Fermi level are averaged over about 0.1 eV, so beside a steep edge they take in its tail.", "The empty d shell of Rb isn't projected on, though those of Ca, Sr and Ba are. So the other atoms' figures take in part of that weight, and can read up to about a fifth higher than they would beside one of those three.", "The rest of the states lies in shells that aren't named, such as most elements' outer s, or in no orbital, as between the atoms. Most metals' empty p shells aren't projected on, so their neighbours' counts and shares take in part of that weight.", "These states are calculated without spin–orbit coupling, which would split I 5p and Rb 4p.", "The remaining notes are on the crystal's structure and ground state.", "Without a U, r²SCAN can turn an insulating oxide or halide with moments into a metal.", "r²SCAN can give a metal moments that are too large, or that the real one lacks, and can choose the wrong order."], "caution": "The crystal's structure or ground state is in some doubt; see the notes after the results.", "values": {"filled_shells": {"Rb 4p": {"electrons_per_atom": 6.0, "centre_eV": -9.61, "lower_mark_eV": -10.0, "upper_mark_eV": -9.3}, "I 5p": {"electrons_per_atom": 1.4, "centre_eV": -5.49, "lower_mark_eV": -5.6, "upper_mark_eV": -5.4}, "O 2p": {"electrons_per_atom": 5.0, "centre_eV": -1.89, "lower_mark_eV": -5.2, "upper_mark_eV": -0.4}}, "states_at_the_fermi_level_per_eV_per_atom": 0.59, "mean_states_per_eV_per_atom_in_ranges_from_the_fermi_level": {"−1.5 to 0 eV": 0.87, "−0.3 to 0 eV": 0.61, "0 to 0.3 eV": 0.3, "0 to 1.5 eV": 0.059}, "shares_at_the_fermi_level_percent": {"O 2p": 98, "the rest": 2}, "states_at_the_fermi_level_per_eV_per_atom_of_its_element": {"I 5p": 0.0, "O 2p": 1.06}}, "structure": {"cell": {"a": 10.622, "c": 13.708}, "sites": [["Rb", "6a", 0, 0, 0.25], ["Rb", "18e", 0.349, 0, 0.25], ["I", "6b", 0, 0, 0], ["O", "36f", 0.0123, 0.1513, 0.4207]], "relaxed_in": "r²SCAN", "starting_structure": "a calculated one from the Alexandria database"}, "ground_state": {"method": "r²SCAN", "program": "our DFT code", "energy_above_hull_meV_per_atom": 43, "magnetic_order": "ferromagnetic", "kind_of_order_is_decided_in_this_method": false}, "notes_on_the_results": {"notes": ["Within 1.5 eV of the Fermi level the density of states, per eV and atom and averaged over about 0.1 eV, is highest (1.46) at −1.25 eV. It stays above half of that from −2.08 to −0.83 eV, which reaches beyond those 1.5 eV. Within 1.5 eV of the Fermi level it is lowest (0.000) at the upper end of that range.", "The remaining notes are on the crystal's structure and ground state.", "The magnetic order is undecided, since the lowest states are too close to rank with confidence.", "The ground state's Fermi level lies about 0.1 eV below a gap of about 2.7 eV, with 2 holes between them for every 22 atoms."]}, "run_times": {"this_property": ["Our DFT code, r²SCAN single point with density of states (22 atoms, 5×5×5 k-mesh, 9×9×9 k-mesh for the density of states, spin-polarised): 2.2 min on 16 vCPUs (Intel Xeon)."]}}